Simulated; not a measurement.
{"step": "acac* → CH3C(O)CC(CH3)O* + H*", "abbreviations": {"acac": "acetylacetonate, C5H7O2"}, "face": "RhAl(110)", "about": "Part of a network of reactions for the thermal atomic layer deposition of RhAl on itself. The slab was cut from the crystal at rev-vdW-DF2's lattice (a = 2.990 Å), and is 6.4 Å thick, with its lowest 50% of atoms held and Al and Rh outermost. In rev-vdW-DF2 it had the lowest surface energy of 8 endings of 5 low-index faces that aren't polar, each in its smallest cell, at chemical potentials midway between those of the film's equilibria with its two neighbouring solids. In rev-vdW-DF2's tests of this slab with Cl, CO and an adatom, a finer k-mesh than the energies' moved an energy of adsorption by up to 0.04 eV (2.3%), a wider cell (where the site was the same) by 0.009 eV (0.5%), and more held layers by 0.06 eV (3.7%), where the percentages are of those energies' mean size.", "method": "Plane-wave PAW DFT in our DFT code. rev-vdW-DF2 made the structures and vibrations, from starts that learned potentials proposed, and r²SCAN+rVV10, optB88-vdW and RPBE are single points on those structures. optB88-vdW is close kin to rev-vdW-DF2, so their agreement shows little, and RPBE has no dispersion, so it binds large fragments too weakly. A star marks what is adsorbed. Each fragment is alone in its cell on a clean face, where a film that grows is crowded and rough. Energies are electronic, with no zero-point energy unless they say so. The slab is Al32Rh32, with its lowest 32 atoms held, in a cell of 1.01 nm² by 25 Å, with a dipole correction. Its k-mesh is 2×2 shifted for structures and 3×3 for energies, which are extrapolated from a Gaussian smearing of 0.2 eV. Each energy had a search for lower electronic states. rev-vdW-DF2's also tested for a magnet, and the other methods have spin only where it found one. Wavenumbers are with the slab held still, so by the reduced mass the stretch of a bond to one of its atoms is too low, by up to about half where that atom is much the lighter. Reactants and products are each at their lowest found, and apart, from runs that aren't among those timed here. Atoms count as bonded within 1.22 times the sum of their covalent radii plus 0.1 Å, and hollows of different stacking aren't told apart.", "search": "The learned potential PET-MAD began 18 scans and 40 guesses with the bonds half made, and refined the lowest, which it also tried at 24 other places. Another learned potential climbed from 32 copies of the lowest tops. DFT tried 4 of the lowest paths, and a lower one may exist. Moves between sites and conformers are taken to be faster than the step. One calculator jumped between all these structures, which is the likely cause of any warning on its trajectory's energy.", "known_errors": ["Against 15 barriers of small molecules on Ru, Rh, Ir and NiAl, derived from measurements (three are those of functionals that match molecular beams, one of them RPBE), the mean absolute error was 0.41 eV (46% of the mean size) in rev-vdW-DF2, 0.50 (55%) in r²SCAN+rVV10, 0.35 (39%) in optB88-vdW and 0.16 (18%) in RPBE. On average rev-vdW-DF2 put the 7 from the gas 0.56 eV (77%) too low, the 5 splittings on the surface 0.29 eV (31%) too low and the 3 recombinations 0.28 eV (22%) too high. In rev-vdW-DF2, 29 differences between them of over 0.2 eV (0.87 on average) were 58% off, and 86% had the right sign. So rev-vdW-DF2 missed our pass mark (0.2 eV and 25%, with differences under 50% off and 85% right in sign). RPBE met it. Trends between faces are barely tested. No measured case had a halogen, a precursor or a large ligand, or was on Mo or a silicide.", "A random 162 steps were searched again on PET-MAD alone, about three times as hard and from another seed. In rev-vdW-DF2 its top was over 0.1 eV lower (about 14% of a typical barrier) in 24, and that much higher in 11. Only 10 of the lower ones were converged saddles that lead to the products, and those were at most 0.5 eV lower.", "As a test of the program alone, VASP made r²SCAN+rVV10 single points on the same structures for 1099 steps of smaller fragments without spin. Its barriers differed from our DFT code's by a mean 0.004 eV (0.6% of their mean size), and by at most 0.03."], "outcome": "The top is a saddle that was converged on DFT's forces, with a negative curvature along its mode. DFT relaxations from its two sides gave the structures before and after it. Those could stop at 0.05 eV/Å, so either may be a shelf and no true minimum.", "top_above_the_reactants_eV": {"rev-vdW-DF2": 0.47, "r²SCAN+rVV10": 0.5, "optB88-vdW": 0.45, "RPBE": 0.05, "range": "0.45 eV, 122% of their mean size (0.05 eV without RPBE)"}, "reaction_energy_eV": {"rev-vdW-DF2": -0.16, "r²SCAN+rVV10": -0.21, "optB88-vdW": -0.14, "RPBE": -0.39, "range": "0.25 eV, 111% of their mean size (0.07 eV without RPBE)", "signs": "agree"}, "rates": {"about": "By transition-state theory, at kT/h over the highest in free energy of the top and the two sides, with no tunnelling, diffusion or count of equivalent paths. Where two fragments meet, a constant is per site, and is to be multiplied by both coverages. The adsorbate's atoms vibrate harmonically on a rigid slab, with imaginary modes and those under 50 cm⁻¹ raised to that, which understates the entropy of what is loosely bound.", "°C": [200, 300, 400], "forward": {"rev-vdW-DF2_zero_point_change_to_the_top_eV": -0.13, "rev-vdW-DF2_prefactor_over_the_top_at_300_°C_per_s": "5.1e+13", "log10_rate_constant_per_s": {"rev-vdW-DF2": [10.0, 10.7, 11.2], "r²SCAN+rVV10": [9.7, 10.4, 11.0], "optB88-vdW": [10.2, 10.9, 11.4], "RPBE": [13.0, 13.1, 13.1], "range": [3.3, 2.7, 2.1], "range_without_RPBE": [0.5, 0.5, 0.4]}}, "backward": {"rev-vdW-DF2_zero_point_change_to_the_top_eV": 0.01, "rev-vdW-DF2_prefactor_over_the_top_at_300_°C_per_s": "7.5e+12", "log10_rate_constant_per_s": {"rev-vdW-DF2": [6.0, 7.2, 8.1], "r²SCAN+rVV10": [5.1, 6.5, 7.5], "optB88-vdW": [6.4, 7.6, 8.4], "RPBE": [6.6, 7.6, 8.3], "range": [1.5, 1.1, 0.9], "range_without_RPBE": [1.3, 1.1, 0.9]}}}, "in_rev-vdW-DF2": {"apart": {"acac*": "O to 1 Al; C to 1 Rh (×2); O to 1 Al and 1 Rh", "CH3C(O)CC(CH3)O*": "O to 1 Al (×2); C to 2 Rh", "H*": "H to 1 Al and 2 Rh"}, "along_the_path": {"before": {"eV_against_the_top_on_the_structures_mesh": -0.29, "parting_C7–H8_Å": 1.16, "bonded": "O to 1 Al (×2); C to 1 Rh; H to 1 Rh"}, "top": {"eV_against_the_top_on_the_structures_mesh": 0.0, "parting_C7–H8_Å": 1.57, "bonded": "O to 1 Al (×2); C to 1 Rh; H to 1 Rh"}, "after": {"eV_against_the_top_on_the_structures_mesh": -0.34, "parting_C7–H8_Å": 2.34, "bonded": "O to 1 Al (×2); C to 1 Rh; H to 1 Al and 2 Rh"}}, "at_the_top": {"bonds_to_the_slab_Å": {"O6–Al(s)": [1.87], "C7–Rh(s)": [2.16], "H8–Rh(s)": [1.69], "O14–Al(s)": [1.87]}, "own_bonds_Å": {"C1–C5": 1.51, "C5–O6": 1.29, "C5–C7": 1.42, "C7–C9": 1.42, "C9–C10": 1.51, "C9–O14": 1.29}, "bader_charge_e": -1.19, "bader_charges_e": {"C1": 0.02, "C5": 0.72, "O6": -1.3, "C7": -0.19, "C9": 0.74, "C10": 0.02, "O14": -1.3}, "work_function_eV": {"clean": 5.05, "with_it": 3.93}, "d_band_centre_of_the_bonded_atoms_when_clean_eV": -1.61, "largest_move_of_a_slab_atom_Å": 0.25, "wavenumbers_cm-1": "894i 40 44 115 126 146 149 212 247 258 283 311 376 485 545 590 607 634 651 816 947 997 1001 1016 1017 1290 1320 1335 1348 1389 1395 1419 1428 1450 1459 1540 2950 2951 3023 3025 3059 3062", "structure_Å": "C1 0.00 0.00 4.13; H2 0.75 -0.80 4.18; H3 -0.82 -0.26 4.82; H4 0.44 0.95 4.46; C5 -0.50 0.06 2.71; O6 -0.29 -1.03 2.05; C7 -1.10 1.18 2.08; H8 -2.19 0.55 1.14; C9 -1.56 2.34 2.75; C10 -1.64 2.52 4.24; H11 -1.96 1.61 4.77; H12 -0.66 2.83 4.65; H13 -2.35 3.33 4.44; O14 -2.00 3.36 2.10; Al(s) -0.33 -1.27 0.20; Rh(s) -1.23 1.19 -0.08; Al(s) -2.11 3.63 0.25"}}, "run_times": ["a search for a fragment's poses with the learned potential PET-MAD (78 atoms): 558 s on 16 vCPUs (Intel Xeon).", "a search for a step's saddles with the learned potential PET-MAD (78 atoms): 403 s on 16 vCPUs (AMD EPYC).", "rev-vdW-DF2 search for a saddle and its ends in our DFT code, with the learned potential PET-MAD choosing the steps, 2 runs (78 atoms): 265 to 400 s each on 16 vCPUs (AMD EPYC).", "rev-vdW-DF2 relaxation of a slab in our DFT code (64 atoms): 21 s on 16 vCPUs (AMD EPYC).", "rev-vdW-DF2 single point on a slab in our DFT code, with a search for lower electronic states, 3 runs (64 to 78 atoms): 12 to 848 s each on 16 vCPUs (AMD EPYC, Intel Xeon).", "r²SCAN+rVV10 single point on a slab in our DFT code, with a search for lower electronic states, 2 runs (64 to 78 atoms): 72 to 211 s each on 16 vCPUs (AMD EPYC, Intel Xeon).", "optB88-vdW single point on a slab in our DFT code, with a search for lower electronic states, 2 runs (64 to 78 atoms): 21 to 28 s each on 16 vCPUs (AMD EPYC).", "RPBE single point on a slab in our DFT code, with a search for lower electronic states, 2 runs (64 to 78 atoms): 18 to 28 s each on 16 vCPUs (AMD EPYC, Intel Xeon).", "searches for saddles and their ends with a learned potential, and not DFT (78 atoms): 19 s on one shared H100.", "rev-vdW-DF2 force constants of an adsorbate by finite differences in our DFT code, 3 runs (78 atoms): 310 to 1,148 s each on 16 vCPUs (AMD EPYC, Intel Xeon)."]}